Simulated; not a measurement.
{"material": "amorphous Si₇₀La₂₁B₉ oxynitride with 41% N", "family": "silicate glasses and oxynitrides", "design": {"base": "Si", "second": "B", "second_percent": 9, "third": "La", "third_percent": 21, "fourth": null, "fourth_percent": 0, "nitrogen": 41}, "nominal_atomic_percent": {"B": 3.55, "La": 8.28, "N": 24.83, "O": 35.73, "Si": 27.61}, "method": "One cell of this glass, which learned potentials quenched from the melt and DFT then relaxed. One cell's values scatter about the glass's. Springs kept the hot anions from pairing. So fast a quench leaves more disorder than a real glass has, and the composition may really crystallise or unmix. VASP then calculated the cells in r²SCAN+rVV10 at one k-point, without spin. A cell counts as relaxed if no force is over 0.15 eV/Å. A learned potential proposes how the ions follow a strain or a field, and directions in which it slides are pinned. That can leave one cell's modulus a fifth too high. The moduli are Voigt's averages, an upper bound. Neighbours are counted within 1.32 times the cation's usual distance to its three nearest anions, and their means are over the cations. The mean bond length averages each kind of bond's median. The formation energy is from the elements' crystals and molecules, whose runs had their own cutoff and k-meshes, with no correction. The electrons' responses are plain r²SCAN's. The spectrum is of independent electrons on a finer mesh, with the empty bands raised by HSE06's shift. Tauc's line is fitted where α is 30,000 to 200,000 per cm, and no gap is given where it ends well below the cells' lowest transitions. The index is at 633 nm, from ε∞ in a finite field, with that spectrum's dispersion.", "check_against_measurements": {"summary": "Against measurements on dense films and bulk glasses of oxides and oxynitrides, this method's mean error, and its root-mean-square error in a change, were: density 1% low and 5% (45 cases); Young's modulus 18% low and 21% (29 cases); index 1% high and 3% (34 cases); dielectric constant κ 3% low and 37% (76 cases); Tauc gap 13% low and 23% (31 cases, and 1 with no value). Over amorphous materials of all sorts, they were 1% high and 2% for 50 bond lengths, and 1% high and 13% for 53 coordination numbers. No formation energy or thermal conductivity was compared.", "properties": {"density": {"bar": "met", "least_change_taken_as_resolved": "12%"}, "Young's modulus": {"bar": "missed, with an error in a change of 21% (23% among films), against a bar of 11% and 64% for predicting no change", "least_change_taken_as_resolved": "26%"}, "refractive index": {"bar": "missed, with an error in a change of 4.1% among films, against a bar of 3.5% and 19% for predicting no change", "least_change_taken_as_resolved": "7%"}, "dielectric constant κ": {"bar": "missed, with an error in a change of 37% (45% among films), against a bar of 15% and 90% for predicting no change", "least_change_taken_as_resolved": "57%"}, "Tauc gap": {"bar": "missed, with an error in a change of 23%, against a bar of 9% and 39% for predicting no change", "least_change_taken_as_resolved": "26%"}, "mean bond length": {"bar": "missed, with an error in a change of 2.7% among films, against a bar of 2% and 22% for predicting no change", "least_change_taken_as_resolved": "4%"}, "mean coordination number": {"bar": "missed, with an error in a change of 13% (15% among films), against a bar of 10% and 69% for predicting no change", "least_change_taken_as_resolved": "17%"}}}, "atoms_in_the_cell": {"B": 3, "La": 9, "N": 24, "O": 36, "Si": 27}, "density_g_per_cm3": 3.756, "youngs_modulus_gpa": 84.263, "mean_coordination": 4.615, "mean_bond_length_angstrom": 1.978, "formation_energy_ev_per_atom": -2.335, "static_dielectric_constant": 12.648, "refractive_index": 1.854, "tauc_gap_ev": 4.919, "bulk_modulus_gpa": 72.465, "shear_modulus_gpa": 32.255, "electronic_dielectric_constant": 3.362, "hse06_gap_between_levels_at_gamma_ev": 4.297, "failures": [], "structure_from_the_learned_potential": {"cubic_cell_side_angstrom": 10.932, "positions_angstrom": {"B": [[3.534, 3.218, 0.274], [6.755, 4.326, 3.026], [9.758, 1.906, 8.179]], "La": [[4.824, 6.202, 9.877], [1.278, 7.828, 6.905], [8.408, 6.047, 6.66], [6.76, 2.863, 9.975], [1.001, 8.587, 10.882], [9.544, 5.856, 2.435], [2.381, 7.255, 3.28], [8.0, 9.422, 8.587], [8.814, 2.476, 5.258]], "N": [[1.295, 4.819, 3.053], [9.3, 9.454, 3.641], [3.251, 2.966, 1.672], [3.147, 0.407, 5.532], [0.199, 1.803, 0.413], [9.212, 1.268, 2.598], [5.062, 1.189, 3.44], [1.426, 10.435, 7.064], [4.562, 4.484, 5.93], [9.11, 2.354, 9.357], [5.612, 10.228, 6.012], [10.263, 2.734, 7.159], [9.051, 3.551, 0.954], [5.381, 4.073, 2.973], [5.809, 7.135, 6.372], [2.719, 2.5, 10.197], [4.102, 10.92, 8.249], [8.081, 8.653, 6.351], [5.361, 1.769, 6.328], [1.098, 9.469, 4.451], [1.471, 4.06, 5.864], [2.078, 2.097, 7.582], [6.723, 1.883, 1.276], [3.343, 9.062, 10.418]], "O": [[10.009, 4.472, 4.628], [5.684, 3.736, 8.22], [6.959, 5.396, 10.354], [7.184, 3.956, 6.089], [6.778, 8.546, 4.225], [0.707, 6.577, 4.907], [7.113, 10.456, 2.448], [7.903, 0.51, 4.789], [8.881, 6.898, 4.467], [5.672, 8.753, 9.013], [4.5, 4.038, 10.741], [0.869, 2.096, 2.905], [3.084, 2.947, 4.05], [2.919, 4.608, 8.127], [0.257, 7.944, 2.292], [6.809, 0.577, 8.423], [10.763, 6.027, 7.613], [8.177, 7.112, 8.837], [3.234, 8.194, 7.998], [0.189, 10.512, 2.016], [4.98, 10.694, 1.058], [9.587, 5.184, 9.797], [2.451, 0.294, 0.839], [9.869, 0.459, 8.056], [0.734, 3.952, 9.307], [1.182, 0.147, 9.585], [7.8, 3.482, 3.213], [10.728, 9.065, 8.743], [4.525, 6.415, 1.369], [0.617, 1.313, 5.324], [2.959, 9.028, 2.048], [8.875, 7.038, 0.542], [3.059, 6.307, 5.973], [6.953, 5.688, 2.715], [1.036, 6.542, 9.909], [4.644, 6.478, 3.957]], "Si": [[8.373, 8.42, 4.64], [3.55, 9.972, 0.885], [10.82, 1.197, 2.009], [8.171, 2.47, 1.898], [5.591, 0.398, 7.4], [5.962, 0.58, 2.048], [9.943, 2.843, 10.671], [4.337, 2.727, 3.019], [1.7, 1.227, 10.719], [8.365, 10.86, 3.383], [5.262, 5.774, 2.603], [4.809, 0.629, 5.085], [4.108, 9.243, 8.902], [0.1, 5.492, 9.109], [6.344, 8.674, 5.826], [2.182, 3.291, 8.808], [2.839, 0.545, 7.259], [1.989, 3.286, 2.841], [0.841, 2.545, 6.436], [2.947, 4.685, 6.453], [5.719, 3.438, 6.642], [10.93, 9.327, 3.172], [4.735, 6.175, 5.606], [1.52, 10.826, 5.318], [0.617, 4.973, 4.649], [8.352, 6.226, 10.191], [0.296, 10.547, 8.317]]}}, "structure_relaxed_by_dft": {"cubic_cell_side_angstrom": 10.929, "positions_angstrom": {"B": [[3.53, 3.221, 0.276], [6.751, 4.326, 3.018], [9.747, 1.911, 8.176]], "La": [[4.804, 6.21, 9.893], [1.282, 7.831, 6.892], [8.443, 6.023, 6.632], [6.757, 2.874, 9.979], [1.019, 8.586, 10.897], [9.538, 5.858, 2.413], [2.388, 7.245, 3.3], [7.991, 9.42, 8.585], [8.812, 2.451, 5.246]], "N": [[1.279, 4.822, 3.058], [9.3, 9.455, 3.633], [3.249, 2.981, 1.676], [3.145, 0.393, 5.531], [0.208, 1.809, 0.421], [9.213, 1.27, 2.595], [5.067, 1.187, 3.437], [1.413, 10.431, 7.063], [4.56, 4.481, 5.93], [9.103, 2.344, 9.36], [5.61, 10.222, 6.023], [10.248, 2.743, 7.156], [9.05, 3.559, 0.948], [5.375, 4.077, 2.989], [5.828, 7.122, 6.374], [2.731, 2.495, 10.195], [4.088, 10.916, 8.256], [8.088, 8.634, 6.329], [5.355, 1.769, 6.332], [1.098, 9.453, 4.456], [1.467, 4.067, 5.867], [2.08, 2.103, 7.578], [6.724, 1.899, 1.288], [3.368, 9.036, 10.425]], "O": [[9.993, 4.474, 4.666], [5.69, 3.729, 8.219], [6.951, 5.414, 10.342], [7.186, 3.95, 6.081], [6.764, 8.558, 4.217], [0.695, 6.579, 4.911], [7.123, 10.448, 2.403], [7.867, 0.513, 4.757], [8.867, 6.893, 4.426], [5.68, 8.777, 8.984], [4.498, 4.045, 10.737], [0.874, 2.093, 2.917], [3.082, 2.943, 4.058], [2.922, 4.62, 8.128], [0.258, 7.932, 2.295], [6.805, 0.589, 8.431], [10.798, 6.042, 7.631], [8.187, 7.106, 8.809], [3.238, 8.183, 8.002], [0.195, 10.505, 2.014], [4.982, 10.7, 1.053], [9.579, 5.174, 9.781], [2.459, 0.282, 0.83], [9.856, 0.454, 8.048], [0.745, 3.951, 9.314], [1.173, 0.156, 9.577], [7.81, 3.5, 3.214], [10.716, 9.057, 8.761], [4.485, 6.41, 1.377], [0.604, 1.312, 5.326], [2.958, 9.019, 2.051], [8.88, 7.037, 0.528], [3.062, 6.318, 5.961], [6.945, 5.692, 2.679], [1.031, 6.517, 9.979], [4.651, 6.483, 3.963]], "Si": [[8.364, 8.415, 4.62], [3.559, 9.96, 0.887], [10.825, 1.197, 2.011], [8.178, 2.484, 1.901], [5.582, 0.402, 7.409], [5.967, 0.589, 2.041], [9.941, 2.836, 10.668], [4.335, 2.727, 3.025], [1.701, 1.223, 10.717], [8.361, 10.853, 3.36], [5.253, 5.774, 2.601], [4.808, 0.628, 5.089], [4.105, 9.245, 8.903], [0.113, 5.49, 9.128], [6.348, 8.665, 5.833], [2.193, 3.29, 8.807], [2.828, 0.543, 7.263], [1.985, 3.291, 2.845], [0.831, 2.551, 6.441], [2.945, 4.687, 6.448], [5.718, 3.436, 6.638], [0.004, 9.32, 3.173], [4.745, 6.169, 5.612], [1.513, 10.823, 5.315], [0.608, 4.973, 4.654], [8.353, 6.228, 10.169], [0.285, 10.538, 8.318]]}}, "run_times": ["melt and quench on the learned potential PET-MAD-S 1.6 (with VASP's single points, to correct its pressure), 6 runs (99 to 104 atoms): 4,836 to 9,850 s each on 4 vCPUs (AMD EPYC, Intel Xeon).", "r²SCAN+rVV10 relaxation in VASP, 6 runs (99 to 104 atoms): 398 to 1,307 s each on 16 vCPUs (AMD EPYC).", "r²SCAN response to a field in VASP, 4 runs (99 to 104 atoms): 1,143 to 3,416 s each on 16 vCPUs (AMD EPYC, Intel Xeon).", "r²SCAN+rVV10 force constants in VASP, 4 runs (99 to 104 atoms): 534 to 1,429 s each on 16 vCPUs (AMD EPYC, Intel Xeon).", "r²SCAN+rVV10 elastic constants in VASP, 6 runs (99 to 104 atoms): 1,136 to 1,388 s each on 16 vCPUs (AMD EPYC, Intel Xeon).", "HSE06 levels in VASP, 4 runs (99 to 104 atoms): 114 to 278 s each on 16 vCPUs (AMD EPYC, Intel Xeon).", "r²SCAN optical spectrum in VASP, 4 runs (99 to 104 atoms): 421 to 641 s each on 16 vCPUs (AMD EPYC, Intel Xeon)."]}